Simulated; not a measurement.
{"formula": "La2Pd4InAl", "space_group": "P-3m1", "property": "Bader charges", "method": {"name": "r²SCAN, with Bader's analysis of the density", "program": "our DFT code", "known_error": "In our tests on over 100 crystals, our DFT code's and VASP's mean charges of an element differed by 0.01 e in the median, and by about 0.3 e at most, in perchlorates, where our DFT code's match a calculation with all the electrons."}, "notes": ["Sites are numbered by element in the order of the structure's list, and are given only where an element's atoms differ by 0.05 e or more.", "A Bader charge is not an oxidation state: in a salt it's usually smaller, and in an alloy it also counts how the atoms share the space.", "Our own script averages the atoms' charges, and gives any maximum of the density on a bond between two like atoms of a non-metal or metalloid to those atoms.", "Electrons between the atoms, as in an electride, count as an atom's unless the density has a maximum there."], "values": {"mean_charges_e": {"La": 1.55, "Pd": -1.13, "In": 0.28, "Al": 1.13}, "charges_of_unlike_sites_e": {"Pd1": -1.33, "Pd2": -0.92}, "mean_basin_volumes_Å3": {"La": 22.1, "Pd": 23.5, "In": 20.6, "Al": 13.4}}, "structure": {"cell": {"a": 4.542, "c": 9.626}, "sites": [["La", "2d", "1/3", "2/3", 0.2527], ["Pd", "2d", "1/3", "2/3", 0.5645], ["Pd", "2d", "1/3", "2/3", 0.9235], ["In", "1a", 0, 0, 0], ["Al", "1b", 0, 0, 0.5]], "relaxed_in": "r²SCAN", "starting_structure": "a calculated one from the Open Quantum Materials Database"}, "ground_state": {"method": "r²SCAN", "program": "our DFT code", "energy_above_hull_meV_per_atom": 39, "magnetic_order": "none"}, "run_times": {"this_property": ["Our DFT code, r²SCAN single point with Bader charges (8 atoms, 576 k-points): 22 s on 4 vCPUs (AMD EPYC)."]}}